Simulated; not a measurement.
{"formula": "Y3TaO7", "space_group": "Cmcm", "property": "point defect", "of": {"defect": "O vacancy", "site": ["O", "16h", 0.1968, 0.3754, 0.532]}, "method": {"name": "DD-RSH-CAM supercell at one k-point, with the atoms held where r²SCAN left them after a search in PBEsol, and corrected for its size", "program": "VASP 6.6.1, with our DFT code for the band gap and the permittivities, and pydefect 0.10.1 for the correction", "known_error": "Seven anion vacancies' levels were 0.2 eV from measured ones on average."}, "notes": ["Only the nearest neighbours are listed, so longer bonds may be left out.", "The remaining notes are on the crystal's structure and ground state.", "In a wide-gap oxide of Ti, V, Nb, Ta, Mo or W, the gap in r²SCAN is typically 0 to 15% below the measured edge of absorption, by our tests.", "With spin–orbit coupling a gap in r²SCAN is usually too narrow, so it needn't be nearer the real one than the gap without."], "caution": "Some of these results are doubtful; see the notes after them.", "structure": {"cell": {"a": 7.405, "b": 10.488, "c": 7.466}, "sites": [["Y", "4a", 0, 0, 0], ["Y", "8g", 0.2329, 0.267, 0.25], ["Ta", "4b", 0, 0.5, 0], ["O", "4c", 0, 0.138, 0.25], ["O", "4c", 0, 0.4342, 0.25], ["O", "4c", 0, 0.8709, 0.25], ["O", "16h", 0.1968, 0.3754, 0.532]], "relaxed_in": "r²SCAN", "starting_structure": "a calculated one from the Materials Project"}, "values": {"host_band_gap_eV": 6.46, "stable_charges": [2, 0, -1, -2], "transition_levels": [{"charges": "+2/0", "above_valence_band_eV": 4.81, "below_conduction_band_eV": 1.65}, {"charges": "0/-1", "above_valence_band_eV": 4.87, "below_conduction_band_eV": 1.59}, {"charges": "-1/-2", "above_valence_band_eV": 5.11, "below_conduction_band_eV": 1.35}]}, "ground_state": {"method": "r²SCAN", "program": "our DFT code", "energy_above_hull_meV_per_atom": 0, "magnetic_order": "none"}, "notes_on_the_results": {"notes": ["The perfect crystal gains by a distortion that a defect or a carrier set off in another calculation, so it is probably unstable at 0 K, and these numbers are for the undistorted form.", "Charges from +2 to −2 were calculated, in a supercell of 66 atoms whose images lie 9.8 Å apart. There, at one mean-value k-point, away from Γ, VASP relaxed 15 defect structures with PBEsol, and then, with r²SCAN, the best at each charge that the defect held. A relaxation stops, often at its first step in the second functional, once it is predicted to gain under 4 meV more in the first or 8 meV in the second, and that gain is counted. One that runs out of steps may have up to 50 meV left. The size correction (after Kumagai and Oba) uses a static permittivity taken as 22 to over 200 by axis. In our DFT code's perturbation theory with r²SCAN a polar vibration is imaginary, at 39i cm⁻¹, so the crystal has no static permittivity of its own, and that vibration is taken as real and very soft. Of three sites it is on the one that is lowest at a charge of +2, by 1.46 and 2.02 eV in PBEsol. Its other charges were started only there, and on another site its levels may differ. Of the four sites that O has, only three were calculated.", "VASP then ran DD-RSH-CAM on five of the defect's structures and on the perfect cell, with the atoms held. Those are the states that were stable in r²SCAN or might become so, and the hybrid hasn't tested any other charge. The valence-band top is the perfect cell's highest level, moved by r²SCAN's step from its k-point to the true top, and the gap of 6.5 eV is DD-RSH-CAM's by our DFT code. These values leave out spin–orbit coupling, which narrows the ground state's gap by 0.10 eV. DD-RSH-CAM's share of exact exchange falls from 100% at short range to 24% at long range, which is the inverse of the crystal's electronic permittivity, and is half way between at 0.3 Å. Where a band edge is made of d levels whose shell isn't full, DD-RSH-CAM's gap can be far too wide: by 1 to 3 eV in the monoxides from MnO to NiO (Liu et al., 2020, J. Phys.: Condens. Matter 32, 015502). In our tests it is 0.7 eV too wide in TiO₂, whose shell is empty, and in LiCoO₂, whose cobalt has no moment, it is 6.5 eV where HSE06 gives 4.2.", "As the Fermi level rises through the gap, the defect's charge goes from +2 to 0, then −1, then −2. (+2/0) lies 4.81 eV above the valence-band top and 1.65 eV below the conduction-band bottom. It takes more than one electron at once (negative U), and there the charge +1 lies 0.12 eV higher. (0/−1) lies 4.87 eV above the valence-band top and 1.59 eV below the conduction-band bottom. (−1/−2) lies 5.11 eV above the valence-band top and 1.35 eV below the conduction-band bottom.", "Counting from the valence-band top, the study from r²SCAN's energies, in HSE06's gap of 5.1 eV, has (+2/0) at 3.92 eV; (0/−1) at 4.09 eV; (−1/−2) at 4.20 eV. That puts (+2/0) 1.21 eV, (0/−1) 1.03 eV and (−1/−2) 0.92 eV below HSE06's conduction-band bottom.", "At a charge of +2, one O atom nearby moves 1.6 Å, to lie between two empty sites, and then has 1 Ta at 1.87 Å and 1 Y at 2.45 Å. At a charge of 0, one O atom nearby moves 1.6 Å, to lie between two empty sites, and then has 1 Ta at 1.97 Å and 2 Y at 2.42 to 2.53 Å. At a charge of −1, with one unpaired electron and 59% of the atoms' spin on one Ta, its nearest Ta (at first 1.97 Å away) moves about 0.05 Å inwards, and its nearest Y (at first 2.27 Å away) moves by under 0.05 Å on average. At a charge of −2, its nearest Ta (at first 1.97 Å away) moves about 0.2 Å inwards, and its nearest Y (at first 2.27 Å away) moves about 0.15 Å inwards.", "At a charge of −1, DD-RSH-CAM leaves a force of 0.9 eV/Å, net of any in the perfect cell, on an atom, so that state might gain up to some tenths of an eV by relaxing.", "Another form of this crystal is 3 meV per atom lower, so this one may be unstable to a distortion that this supercell can't hold."]}, "run_times": {"this_property": ["Our DFT code, r²SCAN DFPT permittivity and Born charges with their ground state (22 atoms, 36 k-points, further k-points of its own for the field's response): 18 s on 16 vCPUs (AMD EPYC).", "Our DFT code, RPA@r²SCAN dielectric matrix at one q-point with its ground state (22 atoms, 4 k-points, 1,209 empty bands, 150 eV screening cutoff): 56 s on 16 vCPUs (AMD EPYC).", "Our DFT code, DD-RSH-CAM single point (22 atoms, 3×3×3 k-mesh): 34 s on 16 vCPUs (AMD EPYC).", "Our DFT code, DD-RSH-CAM's screened stand-in single point with band energies (22 atoms, 3×3×3 k-mesh, bands at 3 k-points): 1.8 min on 16 vCPUs (AMD EPYC).", "Our DFT code, r²SCAN single point (22 atoms, 36 k-points): 10 s on 4 vCPUs (AMD EPYC).", "Our DFT code, HSE06 single point with band energies (22 atoms, 3×3×3 k-mesh, bands at 3 k-points): 71 s on 16 vCPUs (AMD EPYC).", "Our DFT code, r²SCAN single point with band energies (22 atoms, 64 k-points, bands at 4 k-points): 17 s on 4 vCPUs (AMD EPYC).", "Our DFT code, r²SCAN DFPT Γ-point phonons, permittivity and Born charges with their ground state (22 atoms, 36 k-points, further k-points of its own for the field's response): 52 s on 16 vCPUs (AMD EPYC).", "pydefect, finite-size charge corrections, 20 runs: 2 to 5 s each on 4 vCPUs, summing to 65 s.", "Its runs, timed or not, include those on the perfect crystal, and the semilocal search for the defect's structures."]}}